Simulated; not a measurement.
{"material": "amorphous SiO₂/largely crystalline HfO₂ with an oxide layer of 50% Lu and 50% Nb, at 3.6×10¹⁴ cations/cm²", "family": "thinner and thicker dipole layers between amorphous silica and largely crystalline hafnia", "design": {"dopant": "Lu", "codopant": "Nb", "share": 50, "cations": 4}, "added_cations_1e14_per_cm2": {"Lu": 1.81, "Nb": 1.81}, "method": "Learned potentials made this structure. NEP89 quenched the two films, and PET-MAD relaxed them, and then, with every mass set to 25 u, melted the middle of the stack at 5000 K, held it at 3200 K for 4.5 ps, cooled it to 1400 K in 9 ps and then to 100 K, and relaxed it. r²SCAN at 500 eV (PAW, Γ point, dipole correction) then relaxed it for up to 12 steps, towards 0.12 eV/Å. Atoms tagged 0 stayed where the potentials put them, and those tagged 2 moved as one body. The undoped stacks' and crystalline oxides' values were calculated beforehand in the DFT code, with the same PAW files. A threshold shift is the vacuum step of a blank, which is the same stack with a layer of HfO₂, less this stack's. The blank's layer has as many cations as this one. What HSE06 adds to the blank is taken from a blank with eight. No cell was tested for whether bonds still join the silica to the hafnia.", "check_against_measurements": "At this dose the method failed its check. With La, Al and Y, mean shifts from the blank were 0.165 V off, where predicting no shift gives 0.166, though the three came out in the measured order. From the stack with no layer, which wasn't the check's zero, they were 0.05 V off. The measured values were interpolated or scaled from other doses, and the other elements and quantities are unchecked at this one. No measured shift was compared for Lu. No measured shift was compared for Nb.", "limits": "There is no silicon channel, gate metal or fixed charge, and the layer was put at the interface by hand. The potentials have no explicit long-range electrostatics. PET-MAD's energies favour large dipoles more than r²SCAN's do, so it probably exaggerates differences between layers. The slab's free faces can set its gap. The melt's height is fixed by an assumed volume for each oxide, which the added thickness mostly repeats.", "note": "This is one small glass. Its step scatters from glass to glass by 0.6 to 1.2 V, depending on the layer, so only the mean of many is a prediction. A state's shares are as the DFT code divides it among the atoms, and another division would give other shares.", "zero_of_the_shifts": "The blank only adds HfO₂ to HfO₂, which should shift nothing, yet its vacuum step lies 0.21 ± 0.05 V from that of the stack with no layer, for an unknown cause. So the zero of these shifts is unsure by about that much, and those from the blank were mostly more negative than the measured ones. This layer's mean shift is negative from the blank and positive from the stack with no layer, so the calculation doesn't show which way it moves a threshold.", "threshold_shift_of_all_cells_V": {"mean": -0.045, "standard_error": 0.076, "cells": 127, "mean_from_the_stack_with_no_layer": 0.175}, "r2SCAN": {"vacuum_step_hafnia_less_silica_eV": -2.781, "slab_gap_eV": 2.292, "highest_filled_state_shares": {"Si": 0.03, "O": 0.92, "Hf": 0.01, "Lu": 0.04, "Nb": 0.0}, "lowest_empty_state_shares": {"Si": 0.01, "O": 0.32, "Hf": 0.05, "Lu": 0.0, "Nb": 0.62}, "threshold_shift_V": 0.565, "largest_force_left_eV_per_angstrom": 0.494, "dopants": {"Lu": {"effective_coordination_number": 4.57, "oxygen_bond_angstrom": 2.164, "share_of_its_oxygens_on_Si": 0.89, "share_of_its_oxygens_on_Hf": 0.33}, "Nb": {"effective_coordination_number": 5.46, "oxygen_bond_angstrom": 1.993, "share_of_its_oxygens_on_Si": 0.3, "share_of_its_oxygens_on_Hf": 0.8}}, "Si_O_Si_bridges": 39, "oxygens_on_one_Si": 19, "O_O_bonds": 0}, "structure_from_the_learned_potentials": {"cell_angstrom": [10.5, 10.5, 28.0], "elements": "Si O Si Si Si O O Si O O Si O O O O O Si O Si O O O O Si O Si Si O O O O Si O O O Si Si Si O O O Si Si Si Si O Si O O O O O O Si O O Si O O O O O O O O O Si O O Si O O Hf Hf O O O O Hf O Hf O O O O O O O Hf O O O O Hf Hf O O O Hf Hf O O Hf Hf O O O Hf O O O O O O O Hf Hf O Hf O O O O O O O O Hf O Hf O Hf Hf O O Hf O Hf O Hf O Hf Hf O O O Lu Nb Lu O O O O Nb O O", "tags": "000101000001100001110101011000110100001110110110101011000011010011101011212221211122111211212222122122212211221122212211112211121211211221221111111111111111", "positions_angstrom": [[4.517, 4.554, 6.234], [3.075, 4.313, 6.928], [4.161, 9.939, 6.252], [8.325, 1.397, 13.286], [8.043, 7.101, 6.317], [4.166, 0.62, 10.322], [4.951, 3.144, 5.578], [3.866, 0.668, 8.732], [1.1, 3.578, 8.594], [8.564, 9.489, 8.683], [5.426, 1.963, 6.595], [10.312, 10.061, 10.568], [10.006, 4.308, 10.436], [9.339, 2.092, 8.323], [1.422, 2.11, 6.487], [8.844, 5.83, 5.721], [1.598, 0.598, 7.068], [7.122, 0.808, 12.443], [3.492, 0.859, 11.792], [8.521, 3.035, 13.265], [9.036, 8.365, 6.379], [4.917, 4.762, 11.727], [6.899, 2.22, 7.16], [8.501, 4.181, 14.396], [2.257, 0.732, 8.546], [5.905, 6.006, 11.246], [9.152, 8.98, 10.148], [7.51, 6.721, 7.815], [4.508, 1.939, 7.949], [8.569, 0.456, 6.426], [7.98, 1.076, 14.88], [7.386, 10.372, 15.791], [5.689, 4.797, 7.341], [1.922, 8.931, 13.314], [2.621, 10.382, 6.032], [6.006, 6.187, 8.114], [9.541, 4.578, 6.436], [8.461, 1.982, 6.941], [7.482, 5.6, 11.324], [5.616, 6.135, 9.647], [9.8, 7.475, 10.124], [9.264, 9.726, 7.216], [3.612, 3.942, 12.198], [0.788, 7.984, 13.92], [1.624, 3.633, 7.041], [1.915, 0.568, 11.838], [0.308, 0.752, 11.535], [5.227, 0.574, 5.78], [5.665, 7.375, 12.034], [0.638, 4.596, 6.177], [2.344, 4.006, 11.15], [5.017, 7.252, 7.393], [7.974, 8.84, 11.221], [3.431, 9.14, 13.848], [9.304, 4.631, 8.07], [4.519, 5.859, 5.243], [5.155, 7.275, 5.766], [0.322, 10.137, 7.26], [8.651, 10.122, 16.894], [4.192, 10.079, 12.703], [6.736, 7.377, 5.382], [1.499, 6.604, 14.461], [4.384, 8.617, 5.345], [4.37, 9.854, 7.891], [7.091, 0.002, 19.118], [0.983, 2.932, 13.055], [0.754, 3.646, 11.533], [8.979, 3.137, 5.919], [0.032, 8.728, 15.174], [10.008, 3.449, 8.955], [3.923, 2.314, 12.359], [3.462, 5.316, 18.502], [3.609, 2.89, 21.236], [1.908, 6.611, 18.64], [8.852, 1.479, 20.751], [3.611, 1.517, 22.711], [1.861, 4.008, 20.934], [10.463, 0.064, 18.766], [0.11, 2.893, 21.232], [7.058, 2.559, 19.073], [5.559, 1.092, 18.603], [3.451, 2.705, 19.079], [5.357, 1.479, 20.75], [3.606, 6.777, 22.682], [7.195, 9.104, 14.712], [0.142, 7.886, 18.949], [3.75, 0.172, 18.517], [1.864, 9.264, 20.922], [5.351, 6.756, 18.587], [5.114, 2.679, 17.146], [7.109, 4.338, 22.755], [8.831, 2.389, 17.198], [3.606, 4.335, 22.757], [0.112, 8.148, 21.203], [5.357, 5.486, 22.32], [8.858, 4.005, 20.94], [3.164, 4.595, 13.67], [3.615, 9.574, 22.741], [8.862, 0.223, 22.328], [10.396, 9.118, 17.208], [5.357, 4.005, 20.945], [0.111, 4.338, 22.749], [7.112, 8.144, 21.207], [1.19, 4.506, 14.184], [0.108, 6.777, 22.674], [5.355, 6.732, 20.728], [1.853, 2.541, 17.125], [8.936, 6.54, 18.608], [5.366, 9.262, 20.925], [1.861, 6.737, 20.724], [4.722, 7.476, 16.737], [6.15, 5.086, 18.211], [7.106, 1.52, 22.712], [0.113, 9.575, 22.741], [0.111, 1.519, 22.702], [8.712, 1.048, 18.706], [3.613, 8.145, 21.204], [7.106, 6.778, 22.683], [7.043, 3.636, 17.246], [3.584, 7.951, 19.071], [8.665, 4.804, 17.747], [7.236, 4.06, 15.356], [8.853, 6.734, 20.725], [7.116, 9.574, 22.746], [3.595, 9.889, 15.255], [7.155, 7.565, 19.007], [9.132, 7.424, 16.86], [1.861, 5.486, 22.313], [2.038, 4.798, 16.227], [7.106, 2.891, 21.238], [0.162, 2.59, 19.089], [9.33, 6.163, 11.513], [8.859, 5.485, 22.315], [0.4, 5.153, 12.412], [4.463, 4.952, 16.034], [5.364, 0.223, 22.329], [1.865, 1.481, 20.749], [10.408, 3.716, 17.376], [8.861, 9.262, 20.923], [1.864, 0.223, 22.327], [0.282, 2.188, 10.75], [1.787, 1.145, 18.633], [3.558, 9.216, 17.103], [1.716, 10.056, 17.216], [10.001, 7.64, 13.007], [3.972, 7.607, 14.173], [8.639, 7.548, 14.782], [3.401, 6.354, 15.506], [6.444, 9.308, 12.466], [6.067, 0.172, 16.699], [9.954, 4.076, 15.31], [0.388, 5.341, 18.533], [9.784, 0.761, 12.821], [3.481, 3.715, 17.38], [8.544, 5.686, 13.805], [2.224, 7.519, 16.819]]}, "structure_after_r2SCAN": {"cell_angstrom": [10.5, 10.5, 28.0], "elements": "Si O Si Si Si O O Si O O Si O O O O O Si O Si O O O O Si O Si Si O O O O Si O O O Si Si Si O O O Si Si Si Si O Si O O O O O O Si O O Si O O O O O O O O O Si O O Si O O Hf Hf O O O O Hf O Hf O O O O O O O Hf O O O O Hf Hf O O O Hf Hf O O Hf Hf O O O Hf O O O O O O O Hf Hf O Hf O O O O O O O O Hf O Hf O Hf Hf O O Hf O Hf O Hf O Hf Hf O O O Lu Nb Lu O O O O Nb O O", "tags": "000101000001100001110101011000110100001110110110101011000011010011101011212221211122111211212222122122212211221122212211112211121211211221221111111111111111", "positions_angstrom": [[4.517, 4.554, 6.234], [3.075, 4.313, 6.928], [4.161, 9.939, 6.252], [8.395, 1.345, 13.004], [8.043, 7.101, 6.317], [4.209, 0.575, 10.328], [4.951, 3.144, 5.578], [3.866, 0.668, 8.732], [1.1, 3.578, 8.594], [8.564, 9.489, 8.683], [5.426, 1.963, 6.595], [10.456, 9.885, 10.4], [9.964, 4.202, 10.44], [9.339, 2.092, 8.323], [1.422, 2.11, 6.487], [8.844, 5.83, 5.721], [1.598, 0.598, 7.068], [7.077, 0.821, 12.302], [3.494, 0.788, 11.785], [8.534, 2.989, 12.966], [9.036, 8.365, 6.379], [4.88, 4.722, 11.751], [6.899, 2.22, 7.16], [8.338, 4.009, 14.201], [2.257, 0.732, 8.546], [5.904, 5.929, 11.233], [9.192, 8.887, 10.079], [7.51, 6.721, 7.815], [4.508, 1.939, 7.949], [8.569, 0.456, 6.426], [8.331, 0.988, 14.607], [7.496, 10.472, 15.52], [5.689, 4.797, 7.341], [1.822, 8.84, 13.341], [2.621, 10.382, 6.032], [6.006, 6.187, 8.114], [9.541, 4.578, 6.436], [8.461, 1.982, 6.941], [7.46, 5.453, 11.234], [5.582, 6.139, 9.651], [9.752, 7.349, 10.014], [9.264, 9.726, 7.216], [3.572, 3.879, 12.173], [0.647, 7.854, 13.811], [1.624, 3.633, 7.041], [1.936, 0.464, 11.752], [0.376, 0.638, 11.31], [5.227, 0.574, 5.78], [5.772, 7.283, 12.088], [0.638, 4.596, 6.177], [2.34, 3.929, 11.101], [5.017, 7.252, 7.393], [8.044, 8.834, 11.196], [3.367, 8.968, 13.82], [9.304, 4.631, 8.07], [4.519, 5.859, 5.243], [5.155, 7.275, 5.766], [0.322, 10.137, 7.26], [8.522, 9.829, 16.661], [4.12, 9.985, 12.719], [6.736, 7.377, 5.382], [1.344, 6.462, 14.342], [4.384, 8.617, 5.345], [4.37, 9.854, 7.891], [6.639, -0.461, 18.785], [0.96, 2.804, 12.971], [0.759, 3.537, 11.463], [8.979, 3.137, 5.919], [-0.212, 8.548, 15.012], [10.008, 3.449, 8.955], [3.886, 2.251, 12.38], [3.138, 4.939, 18.446], [3.251, 2.468, 21.019], [1.532, 6.195, 18.408], [8.494, 1.057, 20.534], [3.253, 1.096, 22.494], [1.504, 3.586, 20.717], [10.139, -0.3, 18.616], [-0.248, 2.472, 21.014], [6.741, 2.169, 18.879], [5.201, 0.807, 18.42], [3.117, 2.307, 18.892], [5.0, 1.058, 20.533], [3.249, 6.356, 22.464], [7.035, 9.217, 14.53], [-0.202, 7.503, 18.794], [3.456, -0.209, 18.36], [1.506, 8.843, 20.705], [4.991, 6.221, 18.392], [4.664, 2.321, 16.924], [6.752, 3.917, 22.538], [8.6, 2.037, 17.049], [3.248, 3.914, 22.539], [-0.245, 7.726, 20.985], [5.0, 5.064, 22.103], [8.5, 3.583, 20.722], [3.011, 4.563, 13.607], [3.258, 9.152, 22.523], [8.504, -0.198, 22.111], [10.227, 8.758, 17.081], [5.0, 3.584, 20.727], [-0.246, 3.916, 22.532], [6.754, 7.723, 20.99], [0.97, 4.348, 14.123], [-0.249, 6.356, 22.457], [4.997, 6.311, 20.511], [1.53, 2.338, 16.908], [8.573, 6.163, 18.343], [5.009, 8.841, 20.708], [1.504, 6.316, 20.507], [4.282, 7.065, 16.596], [5.743, 4.572, 17.889], [6.749, 1.098, 22.495], [-0.244, 9.154, 22.523], [-0.246, 1.097, 22.484], [8.308, 0.598, 18.454], [3.256, 7.724, 20.987], [6.749, 6.356, 22.466], [6.711, 3.081, 16.887], [3.219, 7.546, 18.879], [8.245, 4.432, 17.478], [7.029, 3.686, 15.055], [8.496, 6.312, 20.508], [6.758, 9.153, 22.529], [3.598, 9.574, 15.29], [6.775, 7.093, 18.78], [8.844, 7.129, 16.643], [1.503, 5.064, 22.096], [1.777, 4.707, 16.168], [6.749, 2.47, 21.02], [-0.119, 2.242, 18.904], [9.298, 6.044, 11.4], [8.501, 5.064, 22.098], [0.364, 5.039, 12.347], [4.176, 4.587, 15.837], [5.007, -0.198, 22.112], [1.508, 1.06, 20.532], [10.043, 3.39, 17.22], [8.504, 8.841, 20.706], [1.507, -0.198, 22.109], [0.365, 2.11, 10.602], [1.442, 0.886, 18.418], [3.1, 8.819, 17.056], [1.401, 9.928, 16.948], [9.905, 7.5, 12.847], [3.847, 7.397, 14.004], [8.396, 7.49, 14.578], [3.216, 6.057, 15.238], [6.384, 9.338, 12.262], [6.444, 0.789, 16.474], [9.74, 3.834, 15.164], [-0.039, 4.986, 18.397], [9.791, 0.668, 12.513], [3.167, 3.442, 17.212], [8.405, 5.554, 13.752], [1.659, 7.359, 16.747]]}, "run_times": ["melt and quench of 2 cells with the learned potential PET-MAD, 64 runs (156 atoms): 2,317 to 8,830 s each on 4 vCPUs (AMD EPYC, Intel Xeon).", "r²SCAN relaxation, 128 runs (156 atoms): 82 to 700 s each on 16 vCPUs (AMD EPYC, Intel Xeon).", "HSE06 single point, 4 runs (156 atoms): 394 to 645 s each on 16 vCPUs (AMD EPYC, Intel Xeon)."]}